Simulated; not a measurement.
{"formula": "ZnInGaO4", "space_group": "R3m", "property": "point defect", "of": {"defect": "V on Ga's site"}, "method": {"name": "r²SCAN supercell at one k-point, searched from several starting structures in PBEsol, relaxed in VASP, given its energies by single points in our DFT code, corrected for its size, and set against HSE06's band edges, with VASP's changes of energy in a larger supercell of 175 atoms", "program": "VASP 6.6.1 for the supercells' structures, with our DFT code for their energies, our DFT code for the band edges and the permittivity, and pydefect 0.10.1 for the correction", "known_error": "Twenty-nine levels of Ti to Cu, nearly all in tetrahedral semiconductors, were 0.2 eV from measured ones on average, but both in gaps of over 3.5 eV were 0.8 too high; formation energies were 0.5 eV off for Schottky and Frenkel pairs, nearly all in halides, and a like calculation of neutral oxygen vacancies was 0.8 eV off; those tests had no larger supercell. This method failed a later check on 3d metals on a host atom's site, though it would have passed without the cases in Ge. It missed 8 of 35 measured levels, and we allowed at most a fifth. With each missed one put at a band edge, it was off by 19% of the gap on average, and a guess of mid-gap by 23%. That leaves out 10 more, which it hadn't been run for. Of the 19 in hosts other than Ge it missed 1, and was off by 10%, against that guess's 24%. All those tests but the oxygen vacancies' had VASP's energies for the supercells, and not our DFT code's. The cells weren't relaxed again in our DFT code, which would usually change the energies only slightly. A capture's relaxation and emission peak are more sensitive to that."}, "notes": ["Charges from +2 to −2 were calculated, in a supercell of 63 atoms whose images lie 9.9 Å apart. There, at one mean-value k-point, away from Γ, VASP relaxed 28 defect structures with PBEsol, and then, with r²SCAN, the best at each charge that the defect held. A relaxation stops, often at its first step in the second functional, once it is predicted to gain under 4 meV more in the first or 8 meV in the second, and that gain is counted. One that runs out of steps may have up to 50 meV left. The size correction (after Kumagai and Oba) uses a static permittivity of 9.4 to 13.0 by axis.", "The remaining notes are on the crystal's structure and ground state.", "The gap of an oxide of Zn, Cd, In or tetravalent Sn in r²SCAN is often half the real one."], "caution": "Some of these results are doubtful; see the notes after them.", "structure": {"cell": {"a": 3.311, "c": 25.764}, "sites": [["Zn", "3a", 0, 0, 0], ["In", "3a", 0, 0, 0.2157], ["Ga", "3a", 0, 0, 0.4316], ["O", "3a", 0, 0, 0.0977], ["O", "3a", 0, 0, 0.3553], ["O", "3a", 0, 0, 0.5074], ["O", "3a", 0, 0, 0.9235]], "relaxed_in": "r²SCAN", "starting_structure": "a calculated one from the Materials Project"}, "values": {"host_band_gap_eV": 3.01, "stable_charges": [2, 1, 0], "transition_levels": [{"charges": "+2/+1", "above_valence_band_eV": 1.76, "below_conduction_band_eV": 1.25}, {"charges": "+1/0", "above_valence_band_eV": 2.72, "below_conduction_band_eV": 0.29}], "formation_energy_with_fermi_level_at_valence_band_top_eV": {"+2": -3.82, "+1": -2.06, "0": 0.66}, "formation_energy_with_fermi_level_in_mid_gap_eV": -0.81, "growth_for_these_energies": {"favours_the_defect": "most", "chemical_potentials_from_elements_at_0_K_eV": {"V": -3.3, "Ga": -1.94}, "in_equilibrium_with": ["the phases into which the crystal would decompose, in its place", "solid ZnGa₂O₄ from the Materials Project", "solid ZnV₂O₄ from the Materials Project"]}, "unpaired_electrons": {"+2": 0, "+1": 1, "0": 2}, "capture_of_a_carrier": {"charge_before": 1, "captures": "hole", "zero_phonon_line_eV": 1.76, "relaxation_energy_eV": 0.77, "mean_phonon_energy_meV": 76, "huang_rhys_factor": 10.2, "classical_barrier_to_nonradiative_capture_eV": 0.31, "emission_peak_if_radiative_eV": 0.98, "emission_width_at_300_K_eV": 0.6}}, "ground_state": {"method": "r²SCAN", "program": "our DFT code", "energy_above_hull_meV_per_atom": 22, "magnetic_order": "none"}, "notes_on_the_results": {"notes": ["Aligned by the mean electrostatic potential, HSE06's valence-band top lies 0.96 eV below r²SCAN's, and its conduction-band bottom 0.29 eV above r²SCAN's, whose gap is 1.76 eV with the supercell's settings. Unless it is said below, a deep level stays put while those edges move, so its depth changes by that edge's shift.", "The formation energies and levels are from single points in our DFT code with r²SCAN, at the same k-point, on the structures that VASP relaxed: the perfect cell's and the defect's at charges of +2, +1, 0 and −2. The elements' energies are our DFT code's too, as the chemical potentials are. The structures, the spins, the orbitals that decide which states count, the changes in the larger supercell and the relaxation that follows a capture are VASP's. So are r²SCAN's own gap and band edges above, and the energy by which the perfect crystal traps a carrier, which therefore compares only roughly with the energies here.", "With r²SCAN, VASP also relaxed the states that are stable or nearly so in a larger supercell, of 175 atoms whose images lie 12.8 Å apart, and corrected them likewise. That changed their energies by +0.06 eV at +2, +0.02 eV at +1 and 0.00 eV at 0. The results include those changes, while the structures, the relaxation that follows a capture and any other state's energy are the first cell's. Counting from the valence-band top, the first cell alone gave (+2/+1) at 1.79 eV; (+1/0) at 2.75 eV.", "At a charge of +2, it has 5 O at 1.78 to 1.93 Å, where Ga had 5 O at 1.91 to 1.97 Å. At a charge of +1, with one unpaired electron and 92% of the atoms' spin on one V, it has 5 O at 1.79 to 1.98 Å, where Ga had 5 O at 1.91 to 1.97 Å. At a charge of 0, with two unpaired electrons and 97% of the atoms' spin on one V, it has 5 O at 1.93 to 2.08 Å, where Ga had 5 O at 1.91 to 1.97 Å.", "These energies put the crystal 22 meV per atom above its competing phases of other formulas, which is within the functional's error, so it is taken as level with them, which narrows the chemical potentials' range or fixes them.", "At a charge of +1 the defect can capture a hole from the valence-band top, which frees 1.76 eV. The atoms then move, by 1.2 amu^½ Å in mass-weighted distance, and give 0.77 eV to phonons, so the emission peaks at 0.98 eV. Of that relaxation, 0.33 eV is the correction for the cell's size, mostly for the ions' polarisation beyond it. The motion and its forces are only those within the cell. By the forces that set off that motion, the phonons' mean energy is 76 meV, and so the Huang–Rhys factor is 10. That makes the band 0.57 eV wide at half its height in the cold, and 0.60 eV at 300 K. The two states' parabolas cross 0.31 eV up, which is the classical barrier to capture without light. Any error in HSE06's gap passes into these energies. Stiff modes rule the phonons' mean energy, so the Huang–Rhys factor is a lower bound. This isn't the light of a transition within V's own d or f shells, which wasn't calculated. The hole is taken from its band's edge, though by this method it first traps itself in this crystal, by perhaps 0.25 eV, which would lower the zero-phonon line by as much. In our tests in GaN, this method's emission peaks were 0.15 to 0.9 eV too low.", "At a charge of 0 at least one starting structure didn't settle, or rearranged the whole cell, and is left out. Where V has a partly filled d or f shell, its levels are less sure, since r²SCAN misplaces such a shell.", "With the Fermi level at the valence-band top, the formation energy is 9.30 eV at a charge of −2. By these runs that charge is never stable, and in a larger cell the defect may not keep it.", "O₂ is taken as no richer than at 1000 K and 1 bar, and all else is at 0 K. With the Fermi level less than 2.06 eV above the valence-band top its energy is below zero, so it would form until it had pushed the Fermi level back.", "Only the nearest neighbours are listed, so longer bonds may be left out. HSE06 often makes so wide a gap too narrow, by a few tenths of an eV or, in the widest, by over 2 eV, so levels may lie further from one edge or both than is given, and one just inside the true gap may be missed. The edges' error also passes into the formation energies of charged states, and of those with a shallow or localised carrier."]}, "run_times": {"this_property": ["Our DFT code, r²SCAN single point, 6 runs: from 4 s (7 atoms, 121 k-points) to 2.0 min (63 atoms, 1 k-point, spin-polarised, charged cell) on 4 vCPUs, summing to 5.3 min.", "Our DFT code, HSE06 single point with band energies (7 atoms, 121 k-points, bands at 3 k-points): 31 s on 16 vCPUs (AMD EPYC).", "Our DFT code, r²SCAN single point with band energies (7 atoms, 432 k-points, bands at 4 k-points): 5 s on 4 vCPUs (AMD EPYC).", "Our DFT code, r²SCAN DFPT Γ-point phonons, permittivity and Born charges with their ground state (7 atoms, 256 k-points, further k-points of its own for the field's response): 15 s on 16 vCPUs (AMD EPYC).", "pydefect, finite-size charge corrections, 27 runs: 2 to 3 s each on 4 vCPUs (Intel Xeon), summing to 57 s.", "Its runs, timed or not, include those on the perfect crystal, and any on an element, but not those behind its hull of competing phases."]}}